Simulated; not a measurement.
{"formula": "Pd3Bi2Te2", "space_group": "C2/m", "property": "relaxed structure and formation energy", "method": {"name": "r²SCAN", "program": "dft", "known_error": "On compounds other than oxides and halides in our tests, it missed measured formation enthalpies by 0.06 eV per atom and volumes by 1.6% on average. Its competing phases and elements may have used any of our builds. Put on one zero, their energies agreed within 0.13 meV per atom in nine of ten, but about one magnetic run in fifty ended in another state."}, "notes": ["The values with spin–orbit coupling rest on a further run, with no atom moved. All the others leave it out. In our tests on four compounds of Pb, formation energies lay 0.12 eV per atom below measured enthalpies on average without the coupling, and 0.03 below with it.", "The hull is built from a list of measured and predicted phases of these elements, in the same method. Most of those were relaxed by a learned potential and then loosely by DFT, which in a few left the potential's cell as it was.", "In our tests the cohesive energies of 22 transition metals missed by 0.4 eV per atom on average, and a compound carries its elements' errors in proportion.", "Without spin–orbit coupling, which lowers free atoms of Tl, Pb, Bi and Po, the cohesive energy is too high.", "The states at the Fermi level are averaged over about 0.1 eV.", "A label such as Pd1 counts that element's sites, in the structure's order.", "The formation energy is relative to fcc Pd (ferromagnetic in r²SCAN, unlike the real metal; the moments lower that metal by about 10 meV per Pd atom), rhombohedral Bi and trigonal Te."], "values": {"formation_energy_eV_per_atom": -0.316, "energy_above_hull_meV_per_atom": 35, "cohesive_energy_eV_per_atom": 3.37, "band_gap_eV": 0.0, "states_at_fermi_level_per_eV_per_atom": 0.27, "unenhanced_sommerfeld_coefficient_mJ_per_K2_per_mol_of_atoms": 0.64, "density_g_per_cm3": 9.77, "volume_Å3_per_atom": 24.1, "magnetic_order": "none", "formation_energy_with_spin_orbit_eV_per_atom": -0.279, "band_gap_with_spin_orbit_eV": 0.0, "states_at_fermi_level_with_spin_orbit_per_eV_per_atom": 0.35, "dimensions_of_bonding": 3, "is_polar": false, "nearest_neighbours_Å": {"Pd–Te": 2.62, "Pd–Bi": 2.86}, "neighbours": {"Pd1": "2 Te at 2.63 Å (180° apart), 4 Bi (2 at 2.92 and 2 at 3.00 Å) and 2 Pd at 3.00 Å", "Pd2": "2 Te at 2.62 Å, 4 Bi (2 at 2.86 and 2 at 3.07 Å) and 2 Pd at 3.00 Å", "Pd3": "2 Te at 2.62 Å (174° apart) and 4 Bi at 2.90 to 3.01 Å", "Bi1": "6 Pd at 2.86 to 3.00 Å and 2 Te at 3.65 Å [4 more Te at 3.82 to 3.91 Å]", "Bi2": "6 Pd at 2.92 to 3.07 Å and 1 Bi at 3.32 Å", "Te": "3 Pd (2 at 2.62 and 1 at 2.63 Å) and 1 Bi at 3.65 Å [distorted TePd₃ trigonal pyramid]"}, "lowest_mixture_of_other_formulas": [{"formula": "Pd2BiTe", "space_group": "P-6m2", "share_of_atoms": 0.571, "formation_energy_eV_per_atom": -0.354, "structure_is_by_analogy": true}, {"formula": "BiPdTe", "space_group": "P2_13", "share_of_atoms": 0.429, "formation_energy_eV_per_atom": -0.348, "structure_is_from": "the Materials Project"}], "energy_above_that_mixture_meV_per_atom": 35}, "structure": {"cell": {"a": 11.908, "b": 8.815, "c": 8.779, "beta": 132.92}, "sites": [["Pd", "4e", 0.25, 0.25, 0], ["Pd", "4g", 0, 0.2071, 0], ["Pd", "4i", 0.2175, 0, 0.6868], ["Bi", "4i", 0.0178, 0, 0.766], ["Bi", "4i", 0.4645, 0, 0.1529], ["Te", "8j", 0.2059, 0.297, 0.6671]], "relaxed_in": "r²SCAN", "before_relaxation": {"source": "a calculated one, made by putting other elements into a structure from the Materials Project or the Crystallography Open Database and relaxing it with the learned potential PET-OMat", "space_group": "C2/m", "cell": {"a": 11.906, "b": 8.799, "c": 8.749, "beta": 132.59}, "sites": [["Pd", "4e", 0.25, 0.25, 0], ["Pd", "4g", 0, 0.2352, 0], ["Pd", "4i", 0.2454, 0, 0.7434], ["Bi", "4i", 0.0066, 0, 0.7602], ["Bi", "4i", 0.472, 0, 0.1899], ["Te", "8j", 0.2055, 0.296, 0.6633]]}}, "notes_on_the_results": {"notes": ["DFT reaches this structure both by itself and after a learned potential has taken the relaxation's first steps. No distortion of lower symmetry was looked for, except any that an order of spins or orbitals brings, so the crystal may be unstable against one.", "Learned potentials relaxed some other structures of this formula and put them higher, and DFT didn't calculate them, so one may still be lower. The nearest is in space group I2_13, and is estimated to lie about 15 meV per atom higher.", "The relaxed crystal is itself among the listed phases, one built by analogy with a form of Pd₃Bi₂Se₂.", "No lower state came from starting with parallel spins.", "Its electrons could fill whole bands, but these overlap the next by at least 1.33 eV."]}, "run_times": {"relaxation_and_ground_state": ["The learned potential PET-MAD, first guess at the structure, which DFT may not use (14 atoms): 16 s on 4 vCPUs (AMD EPYC).", "r²SCAN single point, 3 runs (14 atoms): from 26 s (100 k-points, light settings) to 30 s (3×3×3 k-mesh, spin-polarised) on 4 vCPUs (Intel Xeon), summing to 86 s.", "r²SCAN single point, 3 runs (14 atoms): from 10 s (100 k-points, spin-polarised, light settings) to 17 s (294 k-points) on 16 vCPUs, summing to 43 s.", "r²SCAN relaxation, 2 runs (14 atoms): 30 s (45 k-points, 9 steps) and 31 s (5×5×5 k-mesh, 5 steps) on 16 vCPUs (Intel Xeon).", "r²SCAN single point with band energies (14 atoms, 150 k-points, bands at 213 k-points): 42 s on 16 vCPUs (Intel Xeon).", "r²SCAN single point with density of states (14 atoms, 60 k-points, 480-point k-mesh for the density of states): 12 s on 16 vCPUs (AMD EPYC).", "r²SCAN+SOC single point with density of states (14 atoms, 60 k-points, 480-point k-mesh for the density of states): 1.7 min on 16 vCPUs (Intel Xeon).", "Together these used 76 vCPU-minutes."]}}